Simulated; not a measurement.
{"formula": "Li3AuO3", "space_group": "P4_2/mnm", "property": "band gap under pressure", "method": {"name": "r²SCAN, from cells of slightly less and more volume with the shape and atoms relaxed, at 0 K", "program": "dft", "known_error": "In our tests of r²SCAN on nine mostly stiff crystals without moments, the gap's dE/d ln V was on average 1.0 eV from the measured one and its dE/dP 7 meV per GPa, though a soft crystal's error per GPa can be many times that."}, "notes": ["The slopes leave out spin–orbit coupling, which can change them.", "The remaining notes are on the crystal's structure and ground state.", "In our tests on compounds of Rh, Ir, Pd, Pt or Au with oxygen or a halogen, the gap in r²SCAN was typically 30 to 50% narrower than HSE06's, which may itself be too wide."], "caution": "Some of these results are doubtful; see the notes after them.", "structure": {"cell": {"a": 9.11, "c": 3.56}, "sites": [["Li", "4f", 0.1674, 0.1674, 0], ["Li", "8i", 0.1411, 0.5917, 0], ["Au", "4f", 0.3819, 0.3819, 0], ["O", "4g", 0.3931, 0.6069, 0], ["O", "8i", 0.1636, 0.381, 0]], "relaxed_in": "r²SCAN", "starting_structure": "a measured one from the Crystallography Open Database"}, "values": {"gap_slope_with_pressure_meV_per_GPa": 8.1, "gap_slope_with_log_volume_eV": -0.67, "least_direct_gap_slope_with_log_volume_eV": -0.96, "hydrostatic_bulk_modulus_GPa": 82.4}, "ground_state": {"method": "r²SCAN", "program": "dft", "energy_above_hull_meV_per_atom": 0, "band_gap_eV": 2.33, "band_gap_with_spin_orbit_eV": 2.35, "magnetic_order": "none"}, "notes_on_the_results": {"notes": ["With 2% less and more volume (steps of 0.02 in ln V), and the shape and atoms relaxed, the pressure changes by +1.71 and −1.58 GPa, which is a bulk modulus of 82.4 GPa. Each 1% of volume changes a by 0.33% and c by 0.34%.", "The r²SCAN gap changes by +14 meV when squeezed and by −13 meV when stretched, so dE/d ln V is −0.67 eV and dE/dP is 8.1 meV per GPa.", "The least direct gap changes by +19 meV when squeezed and by −19 meV when stretched, so its dE/d ln V is −0.96 eV and its dE/dP is 11.6 meV per GPa.", "A slope of under 1 eV in the volume is within the method's error, so even its sign is unsure."]}, "run_times": {"this_property": ["r²SCAN relaxation in a fixed cell, 7 runs (28 atoms, 126 k-points): from 9 s (1 step) to 22 s (5 steps) on 16 vCPUs (AMD EPYC), summing to 1.7 min.", "r²SCAN single point with band energies, 3 runs (28 atoms, 32 k-points, bands at 35 k-points): 8 to 11 s each on 16 vCPUs (AMD EPYC), summing to 28 s.", "Together these used 35 vCPU-minutes."]}}